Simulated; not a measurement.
{"formula": "Ta2NbGa", "space_group": "P4/mmm", "property": "plasma frequency and Fermi velocity", "method": {"name": "r²SCAN", "program": "The DFT code and BoltzTraP2 26.3.1", "known_error": "In our tests on 28 metals, its plasma frequencies missed the measured ones by 13% in the median and were mostly too high, most of all in the magnets Fe and FeSn, at 1.7 and 2.6 times the measured."}, "notes": ["BoltzTraP2 interpolated the bands from 1768 irreducible k-points. The sums over the Fermi surface are at 300 K, without spin–orbit coupling. The plasma frequency is Drude's, unscreened. All electrons are taken to have one mean free path λ, which isn't calculated. Correlations that make electrons heavier are left out."], "values": {"plasma_frequency_eV": 4.15, "rms_fermi_velocity_1e5_m_per_s": 5.3, "resistivity_times_mean_free_path_1e-16_ohm_m2": 16.3, "lowest_plasma_frequency_eV": 3.85, "highest_plasma_frequency_eV": 4.69, "resistivity_times_mean_free_path_along_best_axis_1e-16_ohm_m2": 13.2, "resistivity_times_mean_free_path_along_worst_axis_1e-16_ohm_m2": 18.6}, "structure": {"cell": {"a": 4.388, "c": 3.55}, "sites": [["Ta", "2e", 0, 0.5, 0.5], ["Nb", "1a", 0, 0, 0], ["Ga", "1c", 0.5, 0.5, 0]], "relaxed_in": "r²SCAN", "starting_structure": "a calculated one from the Alexandria database"}, "ground_state": {"method": "r²SCAN", "program": "dft", "energy_above_hull_meV_per_atom": 88, "magnetic_order": "none"}, "notes_on_the_results": {"notes": ["The plasma frequency is 3.85 eV in the ab plane and 4.69 along c, with a root mean square of 4.15. On their own k-mesh, these sums have 0.40 states per eV and atom at the Fermi level.", "The resistivity times λ is 18.6 × 10⁻¹⁶ Ω m² in the ab plane and 13.2 along c, with a harmonic mean of 16.3."]}, "run_times": {"this_property": ["r²SCAN single point with band energies, 6 runs (4 atoms, 686 k-points): from 10 s (bands at 115 k-points) to 23 s (bands at 684 k-points) on 4 vCPUs (Intel Xeon), summing to 95 s.", "r²SCAN single point with band energies (4 atoms, 686 k-points, bands at 1,768 k-points): 12 s on 16 vCPUs (Intel Xeon).", "BoltzTraP2, band interpolation and Boltzmann transport, 4 runs (4 atoms, 4 bands): from 6 s (273 irreducible k-points) to 32 s (1,768 irreducible k-points) on 4 vCPUs (AMD EPYC), summing to 55 s.", "Together these used 13 vCPU-minutes."]}}